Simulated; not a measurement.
{"series": "Capture at the levels of Ga_Al–v_Al in wurtzite AlN", "what_changes": "the charge", "about": "These values are gathered from the members' own records, and the series may have further members that aren't given here. A pair of members is compared in the methods that have both. The methods disagree on it if two put it in opposite orders, each by more than any stated margin, and it's otherwise too close to tell if one is within that margin. Signs are counted likewise. A percentage is null where the mean size is within the margin. Agreement between methods doesn't show that they're right.", "quantities": [{"quantity": "the level above the valence band, in eV", "methods_and_checks": ["DFT, in supercells of 120 to 224 sites, with the screened hybrid HSE06, r²SCAN with 1/ε∞ of exact exchange (DD-r²SCAN), the middle-range hybrid HISS and plain r²SCAN. Each has its own band edges and its own curves, along the line between the two charges' minima. A small v is a vacancy. HSE06's levels passed their lab check, missing 55 measured ones, mostly in Si, Ge and GaN, by 0.13 eV on average (10% of the gap), while HISS's and r²SCAN's failed it. HSE06's differences within a host missed by 0.14 eV, nearly their own mean size, its only three in oxides were about 0.4 eV too shallow, and no gate oxide or silicon nitride was checked."], "members": [{"member": "(+1/0)", "note": "Its own record has further notes.", "HSE06": 1.01, "DD-r²SCAN": 1.66, "HISS": 1.68, "r²SCAN": 0.34}, {"member": "(0/-1)", "note": "Its own record has further notes.", "HSE06": 1.99, "HISS": 2.42, "r²SCAN": 1.51}, {"member": "(-1/-2)", "note": "Its own record has further notes.", "HSE06": 2.36, "DD-r²SCAN": 2.93, "HISS": 2.87, "r²SCAN": 1.89}, {"member": "(-2/-3)", "note": "Its own record has further notes.", "HSE06": 2.84, "DD-r²SCAN": 3.41, "HISS": 3.36, "r²SCAN": 2.38}]}, {"quantity": "the mean of the two charges' relaxation energies, in eV", "methods_and_checks": ["DFT, in supercells of 120 to 224 sites, with the screened hybrid HSE06, r²SCAN with 1/ε∞ of exact exchange (DD-r²SCAN), the middle-range hybrid HISS and plain r²SCAN. Each has its own band edges and its own curves, along the line between the two charges' minima. A small v is a vacancy. These missed their lab check: 20 in HSE06, mostly in GaN, were too large by 0.17 eV on average (53% of their mean), as an offset and not a factor, though changes within a host were good to 28%."], "members": [{"member": "(+1/0)", "note": "Its own record has further notes. In DD-r²SCAN and HISS Ga_Al–v_Al(0) changes its electronic state on the way to the conduction band, probably as its remaining hole hops to the carrier's atom.", "HSE06": 0.45, "r²SCAN": 0.4}, {"member": "(0/-1)", "note": "Its own record has further notes.", "HSE06": 0.64, "DD-r²SCAN": 0.72, "HISS": 0.82, "r²SCAN": 0.5}, {"member": "(-1/-2)", "note": "Its own record has further notes.", "HSE06": 0.69, "DD-r²SCAN": 0.82, "HISS": 0.89, "r²SCAN": 0.5}, {"member": "(-2/-3)", "note": "Its own record has further notes.", "HSE06": 0.74, "DD-r²SCAN": 0.83, "HISS": 0.88, "r²SCAN": 0.58}]}, {"quantity": "the classical barrier to capturing an electron, in eV, where the level is in the gap and the curves give one under 2.5", "methods_and_checks": ["DFT, in supercells of 120 to 224 sites, with the screened hybrid HSE06, r²SCAN with 1/ε∞ of exact exchange (DD-r²SCAN), the middle-range hybrid HISS and plain r²SCAN. Each has its own band edges and its own curves, along the line between the two charges' minima. A small v is a vacancy. These missed their lab check: half of 16 in HSE06 were 0.12 to 2.3 eV where the measured activation energy is under 0.09, so a high one doesn't show that the real capture is slow."], "members": [{"member": "(+1/0)", "note": "Its own record has further notes. HSE06's is over 2.5."}, {"member": "(0/-1)", "note": "Its own record has further notes. HSE06's is over 2.5."}, {"member": "(-1/-2)", "note": "Its own record has further notes. HSE06's is 2.0 to over 2.5, by where the extension begins. HISS's rests on an extended curve. In HSE06 the range of the electron's barrier includes an extension from a point at which two orbitals seem to mix, which tends to be too high."}, {"member": "(-2/-3)", "note": "Its own record has further notes."}]}, {"quantity": "the classical barrier to capturing a hole, in eV, where the level is in the gap and the curves give one under 2.5", "methods_and_checks": ["DFT, in supercells of 120 to 224 sites, with the screened hybrid HSE06, r²SCAN with 1/ε∞ of exact exchange (DD-r²SCAN), the middle-range hybrid HISS and plain r²SCAN. Each has its own band edges and its own curves, along the line between the two charges' minima. A small v is a vacancy. These missed their lab check: half of 16 in HSE06 were 0.12 to 2.3 eV where the measured activation energy is under 0.09, so a high one doesn't show that the real capture is slow."], "members": [{"member": "(+1/0)", "note": "Its own record has further notes.", "r²SCAN": 0.0}, {"member": "(0/-1)", "note": "Its own record has further notes. DD-r²SCAN's and HISS's rest on an extended curve."}, {"member": "(-1/-2)", "note": "Its own record has further notes. HSE06's, DD-r²SCAN's, HISS's and r²SCAN's rest on an extended curve."}, {"member": "(-2/-3)", "note": "Its own record has further notes. HSE06's is not found, as too few points count. HISS's rests on an extended curve."}]}]}